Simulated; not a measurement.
{"formula": "HfNiAl3", "space_group": "Pnma", "property": "orbital make-up of the electronic states", "method": {"name": "r²SCAN, with Löwdin's projections of the states", "program": "our DFT code", "known_error": "In our tests on 61 crystals, our DFT code and VASP agreed within 0.05 eV on a centre and 1 point on a share nine times in ten, but another choice of orbitals often changes a share by 10 to 60% of itself, and typically moves a centre by 0.1 eV, or by 0.3 for an early metal's d and 0.7 for a metal's p."}, "notes": ["Our DFT code projects the states on free atoms' orbitals, made orthogonal by Löwdin's method, and our own script averages over energy, so counts and shares are approximate.", "A shell's centre is the mean energy of the middle 80% of its filled states, over all its element's atoms, and its marks are the means around their 10% and 90% points. Its count includes its share of the bonds, so a formally empty shell has one too.", "Energies are from the Fermi level, and states are counted down to −12 eV, or −17 for Hf 5d and Al 3p. A shell may have gaps between its marks, so its centre is a mean and needn't be a level. Weight in a distant band can pull a mark far out, and the centre too.", "Densities of states are of both spins, and are converged to about 5%, except beside narrow peaks and in dips. Those at the Fermi level are averaged over about 0.1 eV, so beside a steep edge they take in its tail.", "The rest of the states lies in shells that aren't named, such as most elements' outer s, or in no orbital, as between the atoms. Most metals' empty p shells aren't projected on, so their neighbours' counts and shares take in part of that weight.", "These states are calculated without spin–orbit coupling, which would split Hf 5d."], "structure": {"cell": {"a": 7.896, "b": 3.875, "c": 10.188}, "sites": [["Hf", "4c", 0.1801, 0.25, 0.0087], ["Ni", "4c", 0.1076, 0.25, 0.3545], ["Al", "4c", 0.0582, 0.25, 0.5822], ["Al", "4c", 0.3568, 0.25, 0.7157], ["Al", "4c", 0.3901, 0.25, 0.2976]], "relaxed_in": "r²SCAN", "starting_structure": "a calculated one from the Alexandria database"}, "values": {"filled_shells": {"Hf 5d": {"electrons_per_atom": 3.2, "centre_eV": -2.09, "lower_mark_eV": -5.5, "upper_mark_eV": -0.3}, "Ni 3d": {"electrons_per_atom": 8.9, "centre_eV": -2.69, "lower_mark_eV": -4.0, "upper_mark_eV": -1.4}, "Al 3p": {"electrons_per_atom": 2.3, "centre_eV": -3.76, "lower_mark_eV": -7.8, "upper_mark_eV": -0.9}}, "states_at_the_fermi_level_per_eV_per_atom": 0.36, "mean_states_per_eV_per_atom_in_ranges_from_the_fermi_level": {"−1.5 to 0 eV": 0.53, "−0.3 to 0 eV": 0.41, "0 to 0.3 eV": 0.3, "0 to 1.5 eV": 0.33}, "shares_at_the_fermi_level_percent": {"Hf 5d": 49, "Al 3p": 26, "Ni 3d": 14, "the rest": 11}, "states_at_the_fermi_level_per_eV_per_atom_of_its_element": {"Hf 5d": 0.89, "Ni 3d": 0.24, "Al 3p": 0.16}}, "ground_state": {"method": "r²SCAN", "program": "our DFT code", "energy_above_hull_meV_per_atom": 72, "magnetic_order": "none"}, "notes_on_the_results": {"notes": ["Within 1.5 eV of the Fermi level the density of states, per eV and atom and averaged over about 0.1 eV, is highest (0.78) at −1.45 eV. Within 1.5 eV of the Fermi level it is lowest (0.19) at +0.70 eV."]}, "run_times": {"this_property": ["Our DFT code, r²SCAN single point with density of states (20 atoms, 180 k-points, 1,071-point k-mesh for the density of states): 55 s on 16 vCPUs (AMD EPYC)."]}}